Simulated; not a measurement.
{"formula": "Ta5W4Zn", "space_group": "P4/mmm", "property": "electric field gradients and quadrupole couplings", "method": {"name": "r²SCAN", "program": "dft", "known_error": "In our tests on 74 crystals, 83 quadrupole couplings of various elements lay typically 10% from the measured ones, and within 25% four times in five, though small ones can be far off."}, "notes": ["The gradients are for atoms at rest. Vzz is the tensor's principal value of largest size. A coupling is the size of eQVzz/h, for the isotope's tabulated quadrupole moment Q (Stone, IAEA, INDC(NDS)-0833, 2021). A site's number counts its element's sites in the structure's order.", "Spin–orbit coupling is left out, which can move the gradients at and beside Ta and W. In our tests it moved some heavy elements' by next to nothing, and Bi's in Bi₂Se₃ by over half.", "We haven't compared a gradient at W1 and W2 with measurement, so the known error doesn't cover it."], "caution": "Some of these results are doubtful; see the notes after them.", "values": {"sites": {"Ta1": {"Vzz_1e21_V_per_m2": null}, "Ta2": {"Vzz_1e21_V_per_m2": -1.57, "asymmetry": 0.0, "isotope": "181Ta", "quadrupole_coupling_size_MHz": 120, "highest_NQR_line_MHz": 25.7}, "Ta3": {"Vzz_1e21_V_per_m2": 1.92, "asymmetry": 0.0, "isotope": "181Ta", "quadrupole_coupling_size_MHz": 147, "highest_NQR_line_MHz": 31.5}, "W1": {"Vzz_1e21_V_per_m2": -2.51, "asymmetry": 0.0}, "W2": {"Vzz_1e21_V_per_m2": 4.78, "asymmetry": 0.0}, "Zn": {"Vzz_1e21_V_per_m2": -0.01}}}, "structure": {"cell": {"a": 3.25, "c": 15.749}, "sites": [["Ta", "1a", 0, 0, 0], ["Ta", "2g", 0, 0, 0.2039], ["Ta", "2g", 0, 0, 0.4029], ["W", "2h", 0.5, 0.5, 0.1015], ["W", "2h", 0.5, 0.5, 0.3066], ["Zn", "1d", 0.5, 0.5, 0.5]], "relaxed_in": "r²SCAN", "starting_structure": "a calculated one from the Alexandria database"}, "ground_state": {"method": "r²SCAN", "program": "dft", "energy_above_hull_meV_per_atom": 39, "magnetic_order": "none"}, "notes_on_the_results": {"notes": ["In 10²¹ V/m², Vzz comes out as +0.43 (asymmetry 0.00) at Ta1. That isn't given as a value, since it changes much with the k-points.", "At Zn, a coarser mesh of k-points changes the gradient by 149%.", "At Ta2, Ta3, W1 and W2, a coarser mesh of k-points may change the gradient by up to a quarter, or by 0.04 × 10²¹ V/m² where it is small.", "At Zn the asymmetry comes out as 0.00, with Vzz along c (towards a neighbouring W), and 67Zn's coupling and highest NQR line as 0.044 and 0.013 MHz. Only Vzz is given as a value, and it shows only that the gradient is near zero, since in a metal so small a one may be mostly the k-mesh's noise."]}, "run_times": {"this_property": ["r²SCAN single point with electric field gradients, 2 runs (10 atoms): 12 s (1,176 k-points) and 18 s (2,400 k-points) on 16 vCPUs (AMD EPYC)."]}}